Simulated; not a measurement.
{"formula": "Ca2MnSbO6", "space_group": "P2_1/m", "property": "barrier to an ion's migration", "of": {"ion": "Ca", "charge": 2, "mechanism": "vacancy", "path": "the easiest"}, "method": {"name": "r²SCAN+U (U = 1.7 eV on Mn) in a supercell, on paths from nudged elastic bands in the learned potential PET-OMat", "program": "The DFT code, with UPET 0.3.1 and ASE 3.30 for the paths", "known_error": ""}, "notes": ["The barrier is the least energy, above the lowest form of one isolated vacancy, at which the hops that were found join into an endless path. The energy to make the vacancy, its binding to other defects, and zero-point motion are left out.", "The supercell has 80 atoms and repeats every 9.5 Å, with the crystal's lattice held. The vacancy is made by removing Ca²⁺, against a uniform background charge, so no polaron goes with it.", "The potential's own figures and the size corrections come from structures that the learned potential PET-OMat relaxed and DFT didn't. The potential was trained on PBE, and has no notion of charge.", "Each energy has its own size correction, for the strain between the defect and its periodic copies, which the potential finds in a cell of 320 atoms. By a sum over point charges, the charge's interaction with its copies makes the barrier too high by about 1.3 eV divided by the static permittivity, which wasn't calculated.", "An element's sites are numbered in the order in which the structure lists them.", "The search follows a limited number of forms and hops, and can miss a lower path.", "Fixed settings of the search for hops, unless a run says otherwise: BFGS relaxes the defect's forms to 0.015 eV/Å or for 150 steps, whichever comes first. Each hop is first relaxed halfway along, in up to 5 of the roomiest ways past the atoms in between. Only hops that may bear on a barrier, and a few more, get a band, by one of those ways. Another way gets one only if its middle lies below that band's top, so a lower way can be missed. A band starts with 5 to 9 images between its ends, and has springs of 1 eV/Å² and the improved tangent. FIRE moves it to 0.3 eV/Å or for 25 steps, and then, with its top image climbing and looser limits for the others, to 0.04 eV/Å or for 80 steps. A band that passes a resting place is split there. A top image that hasn't settled is then moved on its own, by BFGS. A hop is given up if its ends relax to other places, if over 0.12 eV/Å is left on its top image, or if an atom jumps over 2.2 Å between images. In a larger cell BFGS relaxes each form and saddle to 0.01 eV/Å or for 110 steps, with a saddle kept from moving along its unstable mode, or along its band if none is found. It counts as lost there if its fastest atom's distance to one of its 4 nearest neighbours changes by over 0.3 Å. Any band still running 120 minutes into the search is stopped, and so is any relaxation at 180 minutes.", "Fixed settings of the denser bands in PET-OMat: up to 12 hops that still have no saddle, and may decide the easiest path or the barrier that was asked for, get such bands from two starts, and keep the lower. Those have 7 to 35 images between their ends, whatever number the run has set, and springs of 5 eV/Å². FIRE moves them whole for up to 250 steps, and only then do their top images climb, by BFGS. They are given up 220 minutes into the search, and in this potential the search's other two limits on time are 180 minutes longer than usual.", "Fixed settings of DFT's correction of a hop: it takes up to 10 quasi-Newton steps, which start from the potential's force constants and move no atom over 0.2 Å. They end once the next is predicted to change the energy by under 0.02 eV, or 0.06 after the last that is allowed, and that change is added. A saddle whose first forces reach 0.15 eV/Å (rms) is also tested by a step off it, if any step is left.", "The values leave out spin–orbit coupling.", "The remaining notes are on the crystal's structure and ground state.", "A real form can lie above another if it is made at high pressure or temperature. DFT can also misrank two forms, as r²SCAN puts rutile above anatase, and hcp Co above bcc.", "In our tests on oxides, the gap in r²SCAN with a U missed measured ones by 0.5 eV on average, and was about as often too wide as too narrow.", "r²SCAN+U can choose the wrong magnetic order, or give one to a crystal that really has none."], "caution": "Some of these results are doubtful; see the notes after them.", "values": {"barrier_eV": 2.48, "path_crosses_the_crystal": "along b", "hops_calculated_in_DFT": [{"between": "Ca1 and Ca1", "length_Å": 3.87, "saddle_above_the_lowest_form_eV": 2.48}], "energy_above_the_lowest_form_eV": {"Ca2": 0.0, "Ca1": 0.03}, "neighbours_of_the_moving_ion": {"at_the_limiting_saddle": "4 O at 2.18 to 2.28 Å, 2 more O at 2.88 Å and 2 Sb at 2.96 Å", "nearest_other_atom_there": "Mn at 3.00 Å", "nearest_O_there_had_they_not_moved": "1.67 to 2.31 Å", "nearest_O_when_it_is_on_its_lattice_site": "8 at 2.34 to 2.71 Å"}, "size_correction_in_the_barrier_eV": 0.08, "by_the_learned_potential_alone": {"barrier_eV": 2.3, "energies_along_the_limiting_hop_without_size_correction_eV": [0.03, 0.34, 0.98, 1.77, 2.22, 1.72, 0.94, 0.33, 0.03], "limiting_hop_bows_by_Å": 0.1}}, "structure": {"cell": {"a": 5.525, "b": 7.615, "c": 5.613, "beta": 93.96}, "sites": [["Ca", "2e", 0.0205, 0.25, 0.56], ["Ca", "2e", 0.5081, 0.25, 0.0388], ["Mn", "2a", 0, 0, 0], ["Sb", "2d", 0.5, 0, 0.5], ["O", "2e", 0.6018, 0.25, 0.4625], ["O", "2e", 0.9194, 0.25, 0.9653], ["O", "4f", 0.1977, 0.0473, 0.2966], ["O", "4f", 0.32, 0.0497, 0.7787]], "relaxed_in": "r²SCAN+U (U = 1.7 eV on Mn)", "starting_structure": "a calculated one from the Materials Project"}, "ground_state": {"method": "r²SCAN+U", "program": "dft", "energy_above_hull_meV_per_atom": 14, "magnetic_order": "antiferromagnetic"}, "notes_on_the_results": {"notes": ["As the potential relaxes it, without DFT, the vacancy is lowest at Ca2. It is 0.03 eV higher at Ca1.", "The supercell's net moment is 0.0 μB with the vacancy at rest, and 0.0 at the saddle. Each was started from one pattern of spins, and other states of the spins or orbitals, which weren't searched, could shift the barrier.", "On the potential's vacancy and saddle, r²SCAN+U found forces of 0.27 eV/Å (rms). Relaxing them in r²SCAN+U moved atoms by up to 0.11 Å. That took 1 step for the vacancy and 3 steps for the saddle.", "Of 14 candidate hops, the potential has a finished band for 6. The search dropped 8 of the 14 beforehand, for lying over about 5 eV halfway or for sliding to another resting place. With no correction for the cell's size, it has the limiting hop's top at 2.22 eV. The lowest hops that this calculation left to the potential are one from Ca2 to Ca1, of 3.93 Å along [101], with its top at 1.99 eV; one from Ca2 to Ca1, of 3.67 Å along [101], at 2.83 eV; one from Ca2 to Ca2, of 3.83 Å, at 3.12 eV.", "By the potential alone, on structures that it relaxed and with its size corrections, joining hops into one network in the (1 0 −1) plane takes 0.66 eV more than its own easiest path.", "Joining hops into one network in all three directions takes 3.49 eV, by a calculation that rests partly on structures which only the potential relaxed.", "To the potential this lattice is squeezed, with a mean pressure of 5.7 GPa, which can shift its own values. PET-OMat learned the oxides and fluorides of Mn with a Hubbard U. PET-OMat takes no spins as input, and learned mostly from parallel ones.", "In the supercell the potential has 2.22 eV for the saddle that limits its own easiest path, and on the same structures, with no atom moved, a second potential, MACE-MPA-0, has 2.19 eV.", "The remaining notes are on the crystal's structure and ground state.", "Another structure of this formula, one from the Materials Project in space group P-1, lies 13 meV per atom below the crystal."]}, "run_times": {"this_property": ["The learned potential PET-OMat, relaxations and nudged elastic bands for a vacancy's hops, then single points of the smaller cell in MACE-MPA-0 (79 atoms, at least 6 paths, minima and saddles relaxed again with 319 atoms): 8.0 min on 16 vCPUs (AMD EPYC).", "The learned potential PET-OMat, finite-difference Hessian to precondition DFT's steps, 3 runs (79 atoms): 64 to 65 s each on 4 vCPUs (AMD EPYC), summing to 3.2 min.", "r²SCAN+U single point, 9 runs (79 atoms, 9 k-points, spin-polarised, charged cell): 41 to 65 s each on 16 vCPUs (AMD EPYC), summing to 7.0 min.", "Together these used 4.2 vCPU-hours."]}}